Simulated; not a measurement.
{"formula": "Dy2GeBr2", "space_group": "P-3m1", "property": "refractive index and optical absorption", "method": {"name": "r²SCAN+rVV10 by independent particles, moved to HSE06's gap, without excitons, local fields, phonons or spin–orbit coupling", "program": "our DFT code", "known_error": "We have no test with 4f electrons held in the core, and in our tests on 54 other crystals with direct gaps over 1.2 eV, it missed the refractive index measured below the gap by 3% on average."}, "notes": ["Local fields would lower the index and the absorption most for light polarised perpendicular to its layers. In our tests on four layered semiconductors, that index less the one within the layers was 0.2 to 0.6 too high, so a large birefringence may be half the real one, and a small one many times too small or of the wrong sign. The 4f electrons of Dy are held in the core, so every transition from or to them is missing, and the real crystal can absorb light below these onsets.", "The onsets share the error of HSE06's gap. In our tests on six semiconductors with 4f electrons in the core, HSE06's gap was narrower than the measured one, mostly an edge of absorption, by 0.35 eV on average and by up to 0.6.", "The remaining notes are on the crystal's structure and ground state.", "Dy is calculated as trivalent, with its 4f electrons held in the core, so their moment and levels are left out. Its PAW file is pslibrary's, regenerated with an added f projector that was set by agreement with VASP.", "Dy is really divalent in salts such as its diiodide, but is held trivalent here. So this crystal may really lie above a mixture that holds Dy²⁺."], "caution": "The crystal's structure or ground state is in some doubt; see the notes after the results.", "values": {"refractive_index_at_long_wavelengths": 3.43, "electronic_permittivity": 11.8, "refractive_index_at_589_nm": 2.47, "refractive_index_at_589_nm_by_polarisation": {"across c": 2.33, "along c": 3.13}, "birefringence_at_long_wavelengths": 1.07, "birefringence_at_589_nm": 0.799, "abbe_number": null, "onset_of_direct_absorption_at_1_per_μm_eV": 0.87, "onset_above_band_gap_eV": 0.46, "onset_of_direct_absorption_at_10_per_μm_eV": 0.93, "direct_absorption_at_589_nm_per_μm": 32, "efficiency_of_an_ideal_solar_cell_0.5_μm_thick_by_direct_absorption_percent": 7.5}, "structure": {"cell": {"a": 4.102, "c": 9.773}, "sites": [["Dy", "2d", "1/3", "2/3", 0.162], ["Ge", "1a", 0, 0, 0], ["Br", "2d", "1/3", "2/3", 0.6596]], "relaxed_in": "r²SCAN+rVV10", "starting_structure": "a calculated one, made by putting other elements into a structure from the Materials Project or the Crystallography Open Database and relaxing it with the learned potential PET-OMat"}, "ground_state": {"method": "r²SCAN+rVV10", "program": "our DFT code", "energy_above_hull_meV_per_atom": 0, "magnetic_order_without_4f_moments": "none"}, "notes_on_the_results": {"notes": ["Every transition is moved up by 0.24 eV, which makes the least direct gap 0.87 eV, as in HSE06. The band gap in HSE06 is 0.41 eV, and without phonons nothing is absorbed between the two.", "The transition across r²SCAN+rVV10's least direct gap, at M, is allowed: its Kane energy 2|p|²/m is 1.60 eV, as a mean over polarisations (2.4 across c and 0.00 along c).", "Some polarisation reaches 1 per μm at 0.87 eV, and at 1.52 eV all of them do, a spread of 0.65 eV. By axis, it is first reached at 0.87 eV across c and 1.52 eV along c.", "Up to 8 eV, the mean ε₂, smoothed by 0.1 eV, has peaks of 14 at 1.1 eV, 6.5 at 5.4 eV and 8.2 at 7.2 eV.", "Light of 589 nm lies above the direct gap, so the index there is the real part of a complex one, which we haven't tested and which can change fast with the wavelength. The mean index doesn't rise from 656 nm to 486, where it is 2.58 and 2.06, so it has no Abbe number.", "Sunlight (AM1.5G) offers 66.9 mA/cm² above the band gap of 0.41 eV, of which a film 500 nm thick on a mirror, with no reflection at its front, absorbs 52.1 by direct transitions. With only the radiative loss of a perfect absorber with that gap, a film's efficiency would be 7.5%.", "The remaining notes are on the crystal's structure and ground state.", "In r²SCAN+rVV10, a gap as narrow as this crystal's is often half the real one, or less."]}, "run_times": {"this_property": ["Our DFT code, HSE06 single point with band energies, 2 runs (5 atoms, 144 k-points): 45 s (bands at 2 k-points) and 83 s (bands at 6 k-points) on 16 vCPUs (Intel Xeon).", "Our DFT code, r²SCAN+rVV10 single point with independent-particle optics (5 atoms, 243 k-points, 61 bands, k·p interpolation between the k-points): 30 s on 4 vCPUs (Intel Xeon).", "Our DFT code, r²SCAN+rVV10 single point with independent-particle optics (5 atoms, 243 k-points, 1 k-point for the optics, 19 empty bands): 16 s on 4 vCPUs (Intel Xeon).", "Together these used 37 vCPU-minutes."]}}